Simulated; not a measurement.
{"formula": "Rb2AgFeCl6", "space_group": "Fm-3m", "property": "band gap", "method": {"name": "HSE06, without phonons or spin–orbit coupling", "program": "dft", "known_error": "In our tests on 44 magnetic insulators of 3d metals, HSE06 missed the measured gap, mostly an edge of absorption, by 0.7 eV on average, and was usually too wide."}, "notes": ["Whether the gap is direct is judged in the zone of the magnetic cell, which is twice as large as the crystal's primitive cell and folds its bands.", "The remaining notes are on the crystal's structure and ground state.", "r²SCAN+U+rVV10 can choose the wrong magnetic order, or give one to a crystal that really has none."], "caution": "The crystal's structure or ground state is in some doubt; see the notes after the results.", "structure": {"cell": {"a": 10.073}, "sites": [["Rb", "8c", 0.25, 0.25, 0.25], ["Ag", "4a", 0, 0, 0], ["Fe", "4b", 0.5, 0.5, 0.5], ["Cl", "24e", 0.2623, 0, 0]], "relaxed_in": "r²SCAN+U+rVV10 (U = 2.5 eV on Fe)", "starting_structure": "a calculated one from the Alexandria database"}, "values": {"band_gap_eV": 2.05, "gap_type": "direct", "least_direct_gap_eV": 2.05, "sizes_of_the_largest_moments_within_atomic_spheres_μB": {"Fe": 4.08}}, "ground_state": {"method": "r²SCAN+U+rVV10", "program": "dft", "energy_above_hull_meV_per_atom": 0, "band_gap_eV": 1.1, "magnetic_order": "antiferromagnetic"}, "notes_on_the_results": {"notes": ["The remaining notes are on the crystal's structure and ground state.", "In its magnetic order, a distortion strains the crystal by up to 0.5% and shifts atoms by up to 0.01 Å, which is averaged out in the structure that is given."]}, "run_times": {"this_property": ["HSE06 single point with band energies (20 atoms, 18 k-points, bands at 5 k-points, spin-polarised): 38 s on 16 vCPUs (AMD EPYC)."]}}